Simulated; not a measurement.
{"formula": "Tl2MnF5·H2O", "space_group": "Cmcm", "property": "electronic permittivity and Born charges", "method": {"name": "HSE06 perturbation theory, with the ions held, on the structure from r²SCAN+U+rVV10 (U = 1.7 eV on Mn), in its magnetic order", "program": "dft", "known_error": "In our tests of HSE06 on 15 magnetic insulators, beside four in which it gave no value or didn't finish, the electronic permittivity was typically 6% from the measured one, and no crystal's mean error was much over 10%, except in two compounds of Eu, whose values were 20 and 51% too high, but no tested crystal was molecular or hydrogen-bonded."}, "notes": ["The indices and the reflectance, at normal incidence, hold well below the gap and above the vibrations, and the polarisability is by Clausius and Mossotti's relation. A single permittivity is a mean over directions, and the single index and the reflectance follow from the mean electronic permittivity. The principal indices are listed lowest first, and the birefringence is their spread.", "Tensors have x along a and y in the plane of a and b, and a Born tensor is that of the atom at its site's listed position, with a row for each direction of the field. An element's sites are numbered in the structure's order.", "The structure's stability wasn't tested in HSE06.", "The values leave out spin–orbit coupling.", "The remaining notes are on the crystal's structure and ground state.", "In our tests on five chlorides and bromides, the gap in r²SCAN with a U was up to 1.5 eV too narrow. We have tested no fluoride, whose gap may be several eV too narrow.", "r²SCAN+U+rVV10 can choose the wrong magnetic order, or give one to a crystal that really has none."], "structure": {"cell": {"a": 9.336, "b": 7.719, "c": 8.394}, "sites": [["Tl", "8g", 0.2112, 0.293, 0.25], ["Mn", "4a", 0, 0, 0], ["O", "4c", 0, 0.5426, 0.25], ["H", "8f", 0, 0.3816, 0.6565], ["F", "4c", 0, -0.0048, 0.25], ["F", "8e", 0.1988, 0, 0], ["F", "8f", 0, 0.243, 0.005]], "relaxed_in": "r²SCAN+U+rVV10 (U = 1.7 eV on Mn)", "starting_structure": "a calculated one from the Materials Project"}, "values": {"electronic_permittivity": 2.95, "refractive_index": 1.72, "principal_refractive_indices": [1.682, 1.733, 1.737], "birefringence": 0.056, "reflectance_below_the_gap": 0.07, "electronic_polarisability_Å3_per_formula_unit": 14.2, "electronic_permittivity_tensor": [[3.0, 0, 0], [0, 3.02, 0], [0, 0, 2.83]], "born_charges_e": [{"site": "Tl", "mean": 1.78, "tensor": [[1.79, 0.18, 0], [0.16, 1.79, 0], [0, 0, 1.75]]}, {"site": "Mn", "mean": 3.21, "tensor": [[3.45, 0, 0], [0, 3.2, 0.26], [0, 0.25, 2.99]]}, {"site": "O", "mean": -1.29, "tensor": [[-1.55, 0, 0], [0, -1.43, 0], [0, 0, -0.89]]}, {"site": "H", "mean": 0.59, "tensor": [[0.45, 0, 0], [0, 0.57, 0.43], [0, 0.31, 0.75]]}, {"site": "F1", "mean": -1.42, "tensor": [[-1.23, 0, 0], [0, -1.09, 0], [0, 0, -1.94]]}, {"site": "F2", "mean": -1.32, "tensor": [[-1.59, 0, 0], [0, -1.06, 0.14], [0, 0.15, -1.32]]}, {"site": "F3", "mean": -1.29, "tensor": [[-0.99, 0, 0], [0, -1.63, 0.05], [0, 0.02, -1.25]]}]}, "ground_state": {"method": "r²SCAN+U+rVV10", "program": "dft", "energy_above_hull_meV_per_atom": 0, "magnetic_order": "antiferromagnetic"}, "run_times": {"this_property": ["HSE06 single point (22 atoms, 16 k-points, spin-polarised): 3.2 min on 16 vCPUs (Intel Xeon).", "HSE06 DFPT permittivity and Born charges with their ground state (22 atoms, 16 k-points, further k-points of its own for the field's response, spin-polarised): 8.3 min on 32 vCPUs (Intel Xeon).", "Together these used 5.3 vCPU-hours."]}}